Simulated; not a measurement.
{"formula": "CaPdAs2", "space_group": "Cmcm", "property": "optical response and colour of a metal", "method": {"name": "r²SCAN", "program": "dft", "known_error": "In our tests on 21 metals, its reflectance near 633 nm missed the measured one by 4 percentage points in the median, but by 19 to 28 in copper, TiN and AuAl₂, and in an earlier test by 38 in VN."}, "notes": ["The spectrum is that of independent particles, without local fields or spin–orbit coupling. The free electrons' damping isn't calculated, but taken as 0.1 eV. The transitions between bands are smeared by 0.1 eV, and their lifetimes, which would smooth peaks and dips, are left out.", "A reflectance is a flat surface's at normal incidence, and the colour is that of its mirror reflection in daylight. They and ε are means over polarisations. The film is free-standing and has that mean ε, and the sunlight is AM1.5G. The sphere is far smaller than the wavelength, and a value for a range is a mean over photon energy.", "The lowest plasmon is taken as the first energy at which ε₁ rises through zero with an ε₂ under 2, or under 5 if that zero is sharp. The strongest peak of energy loss can lie far higher. Over 8 eV ε₁ often grazes zero, so the plasmon can be many eV wide, and another zero could have counted. Its energy hasn't been tested against measurement."], "values": {"unscreened_plasma_energy_of_free_electrons_eV": 4.93, "least_unscreened_plasma_energy_over_polarisations_eV": 2.77, "polarisation_of_plasmon_and_onset": "along c", "lowest_plasmon_eV": 15.35, "interband_onset_eV": null, "reflectance_percent": {"450 nm": 39, "550 nm": 49, "633 nm": 56, "650 nm": 56}, "permittivity_at_633_nm": {"ε1": -4.7, "ε2": 9.6}, "interband_ε2": {"0.5 eV": 59, "0.75 eV": 43, "1 eV": 24, "1.25 eV": 15, "1.5 eV": 13, "2 eV": 9.0, "3 eV": 7.2, "5 eV": 7.6}, "plasmonic_quality_−ε1/ε2_at_633_nm": 0.49, "colour_CIELAB": {"L*": 76, "a*": 3, "b*": 12, "C*": 12}, "sunlight_absorbed_by_an_opaque_piece_percent": 42, "daylight_through_a_10_nm_film_percent": 47, "width_of_hyperbolic_range_eV": 0.0, "absorption_of_a_small_sphere_in_water_um2_per_um3": {"400 to 700 nm": 23, "700 to 1350 nm": 7.3}, "mean_interband_ε2_from_800_to_2500_nm": 28}, "structure": {"cell": {"a": 4.282, "b": 16.763, "c": 4.647}, "sites": [["Ca", "4c", 0, 0.1053, 0.25], ["Pd", "4c", 0, 0.3214, 0.25], ["As", "4c", 0, 0.4681, 0.25], ["As", "4c", 0, 0.7429, 0.25]], "relaxed_in": "r²SCAN", "starting_structure": "a guess, made by putting other elements into another crystal's structure, and relaxing or resizing it with learned potentials"}, "ground_state": {"method": "r²SCAN", "program": "dft", "energy_above_hull_meV_per_atom": 70, "magnetic_order": "none"}, "notes_on_the_results": {"notes": ["The free electrons' plasma energy is 4.93 eV (4.6 along a, 2.8 along b and 6.6 along c). The plasmon is given for light polarised along c, where the crystal conducts best. With the transitions between bands, the lowest plasmon lies at 15.35 eV, where that polarisation's ε₁ rises through zero and ε₂, with the free electrons' part, is 0.72.", "Up to 8 eV, the mean ε₂ of the transitions between bands has a local peak of 8.6 at 4.6 eV. For light polarised along c, the ε₂ of the transitions between bands is already over 1 at 0.3 eV, the lowest energy that is looked at, so no onset is given. A clear window, in which it stays under 1 just above the plasmon, is looked for only where the plasmon lies under 5 eV.", "At 633 nm, by axis, ε is −2.4 + 6.6i along a, 5.8 + 13i along b and −17 + 9.3i along c. Depending on the polarisation, it reflects 45% along a, 41% along b and 81% along c, a contrast of 40 points.", "The absorption of a small sphere of it in water has no strong, clear peak between 0.5 and 5 eV, but rises to 57 μm² per μm³ by 5 eV. The sphere's plasmon needs ε₁ near −3.5 and a small ε₂.", "From 1.18 eV to 5.99 eV, ε₁ is negative for one polarisation and positive for another, and that is the widest of several such stretches. But to count as hyperbolic it has to be larger in size than ε₂ in both, and no such range is 0.05 eV wide. Within that stretch it comes nearest at 2.87 eV, where ε is 2.7 + 4.1i along a, 5.3 + 11i along b and −4.5 + 6.9i along c."]}, "run_times": {"this_property": ["r²SCAN single point with independent-particle optics (8 atoms, 384 k-points, 192-point k-mesh for the optics, 128 bands, k·p interpolation between the k-points): 97 s on 4 vCPUs (AMD EPYC)."]}}